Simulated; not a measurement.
{"material": "amorphous SiO₂/largely crystalline HfO₂ with an oxide layer of 50% Ce and 50% In", "family": "dipole layers between amorphous silica and largely crystalline hafnia", "design": {"dopant": "Ce", "codopant": "In", "share": 50}, "added_cations_1e14_per_cm2": {"Ce": 3.63, "In": 3.63}, "method": "Learned potentials made this structure. NEP89 quenched the two films, and PET-MAD relaxed them, and then, with every mass set to 25 u, melted the middle of the stack at 5000 K, held it at 3200 K for 4.5 ps, cooled it to 1400 K in 9 ps and then to 100 K, and relaxed it. r²SCAN at 500 eV (PAW, Γ point, dipole correction) then relaxed it for up to 12 steps, towards 0.12 eV/Å. Atoms tagged 0 stayed where the potentials put them, and those tagged 2 moved as one body. The undoped stacks' and crystalline oxides' values were calculated beforehand in the DFT code, with the same PAW files. A threshold shift is the vacuum step of a blank, which is the same stack with a layer of HfO₂, less this stack's.", "check_against_measurements": "This method missed its check: for six elements, differences between mean shifts were 0.32 V off, where 0.25 was allowed and predicting no change gives 0.44. That supports a large change's direction, and not its size. The other quantities are unchecked. No measured shift was compared for Ce. No measured shift was compared for In.", "limits": "There is no silicon channel, gate metal or fixed charge, and the layer was put at the interface by hand. The potentials have no explicit long-range electrostatics. PET-MAD's energies favour large dipoles more than r²SCAN's do, so it probably exaggerates differences between layers. The slab's free faces can set its gap. The melt's height is fixed by an assumed volume for each oxide, which the added thickness mostly repeats.", "note": "This is one small glass. Its step scatters from glass to glass by 0.6 to 1.2 V, depending on the layer, so only the mean of many is a prediction. A state's shares are as the DFT code divides it among the atoms, and another division would give other shares.", "zero_of_the_shifts": "The blank only adds HfO₂ to HfO₂, which should shift nothing, yet its vacuum step lies 0.26 ± 0.05 V from that of the stack with no layer, for an unknown cause. So the zero of these shifts is unsure by about that much, and those from the blank were mostly more negative than the measured ones.", "threshold_shift_of_all_cells_V": {"mean": -0.339, "standard_error": 0.061, "cells": 121, "mean_from_the_stack_with_no_layer": -0.083}, "r2SCAN": {"vacuum_step_hafnia_less_silica_eV": -1.925, "slab_gap_eV": 1.041, "highest_filled_state_shares": {"O": 0.95, "Si": 0.02, "Hf": 0.02, "In": 0.0, "Ce": 0.01}, "lowest_empty_state_shares": {"O": 0.04, "Si": 0.0, "Hf": 0.0, "In": 0.0, "Ce": 0.96}, "threshold_shift_V": 0.245, "largest_force_left_eV_per_angstrom": 0.104, "dopants": {"Ce": {"effective_coordination_number": 4.15, "oxygen_bond_angstrom": 2.199, "share_of_its_oxygens_on_Si": 0.47, "share_of_its_oxygens_on_Hf": 0.47}, "In": {"effective_coordination_number": 4.65, "oxygen_bond_angstrom": 2.109, "share_of_its_oxygens_on_Si": 0.67, "share_of_its_oxygens_on_Hf": 0.28}}, "Si_O_Si_bridges": 39, "oxygens_on_one_Si": 18, "O_O_bonds": 0}, "structure_from_the_learned_potentials": {"cell_angstrom": [10.5, 10.5, 28.0], "elements": "O O Si O O Si O Si Si O O O Si O O O O O O O O O O Si O O O O O Si Si O Si Si O O O O Si O O O O Si Si O Si Si Si O O Si Si O Si O O O Si O O O Si O Si O O Si O O O Si O O Hf O O O Hf O Hf O O O O O O Hf O O Hf O O O O O Hf O Hf O Hf O Hf O Hf Hf O Hf Hf Hf O Hf O O Hf O O Hf O Hf O Hf O O O O O O O O Hf Hf O Hf O O O O Hf O Hf O O O O In O O O Ce In O O Ce O O In O O In O Ce O Ce O O", "tags": "1011100100000111101111000110011001011110001000101000001011010010000110101212212112111221121111211222112222122221212121221122122111121112222112121111111111111111111111", "positions_angstrom": [[6.89, 7.673, 11.248], [4.267, 9.809, 8.644], [2.216, 9.139, 11.708], [9.0, 5.25, 13.119], [9.1, 0.057, 13.222], [1.011, 0.326, 6.597], [6.202, 9.382, 6.724], [9.778, 10.261, 11.792], [4.406, 6.244, 7.066], [1.91, 1.123, 5.495], [3.037, 5.492, 7.456], [6.726, 3.792, 5.036], [10.164, 8.204, 6.484], [1.19, 6.569, 9.793], [0.776, 9.768, 12.25], [1.963, 7.561, 12.134], [8.185, 2.838, 11.811], [7.624, 4.59, 7.454], [2.195, 9.056, 10.093], [1.094, 0.661, 15.009], [4.49, 2.441, 11.206], [2.59, 1.105, 9.958], [8.337, 10.475, 7.714], [10.288, 6.881, 9.026], [7.386, 8.302, 8.763], [1.993, 3.866, 9.247], [8.974, 9.224, 10.869], [5.408, 3.419, 7.318], [9.9, 5.67, 8.02], [2.165, 5.912, 15.095], [6.2, 7.993, 12.663], [10.489, 1.35, 7.302], [3.357, 1.663, 6.022], [1.816, 6.221, 11.223], [8.288, 2.269, 6.383], [0.907, 5.026, 11.891], [3.309, 5.498, 11.317], [5.538, 5.035, 12.83], [8.048, 8.065, 10.23], [9.252, 4.658, 5.532], [2.946, 2.609, 7.303], [0.332, 9.541, 5.871], [2.346, 7.187, 16.031], [2.288, 4.052, 7.632], [7.985, 3.82, 6.064], [8.599, 2.178, 9.018], [8.304, 1.752, 10.559], [4.647, 9.438, 7.103], [2.765, 10.227, 9.146], [0.233, 6.815, 5.849], [1.908, 10.267, 7.821], [6.268, 4.406, 8.307], [8.918, 1.454, 7.621], [4.84, 5.424, 5.7], [4.714, 2.291, 14.567], [10.433, 8.205, 8.098], [3.244, 5.768, 13.914], [6.528, 3.946, 9.77], [7.622, 9.087, 7.378], [9.111, 6.861, 10.111], [4.16, 0.255, 6.25], [5.475, 5.844, 8.274], [0.037, 4.864, 13.28], [4.175, 7.852, 6.856], [10.364, 5.351, 6.488], [8.543, 8.26, 6.325], [1.026, 4.237, 6.63], [4.232, 5.918, 12.669], [4.691, 7.45, 12.495], [4.233, 2.712, 5.106], [6.968, 0.859, 10.69], [5.255, 3.833, 5.721], [5.242, 9.597, 17.402], [6.219, 0.759, 22.904], [6.575, 2.55, 18.928], [6.222, 4.259, 22.913], [0.968, 0.757, 22.904], [7.661, 0.713, 19.143], [2.263, 9.5, 22.535], [2.701, 9.629, 17.245], [6.335, 6.038, 18.752], [8.989, 2.507, 21.144], [5.126, 0.672, 19.363], [10.459, 2.567, 17.217], [5.143, 2.431, 17.611], [8.66, 7.759, 22.956], [6.267, 6.006, 20.952], [4.007, 4.083, 17.279], [7.928, 2.475, 17.418], [6.264, 9.509, 20.946], [1.171, 5.976, 18.875], [10.4, 0.785, 19.237], [2.368, 7.607, 18.755], [4.832, 3.624, 15.457], [6.268, 2.516, 20.95], [10.3, 5.981, 17.402], [9.05, 4.238, 17.518], [1.016, 6.003, 20.952], [2.266, 2.503, 22.538], [6.22, 7.76, 22.905], [6.559, 9.469, 18.926], [5.133, 4.303, 19.264], [7.515, 9.506, 22.53], [3.736, 9.502, 21.144], [10.102, 0.757, 21.43], [7.516, 2.505, 22.534], [5.1, 7.778, 19.215], [7.516, 6.006, 22.537], [2.264, 6.001, 22.539], [10.101, 7.756, 21.431], [3.409, 7.753, 22.962], [3.928, 0.75, 17.661], [3.414, 4.252, 22.964], [7.647, 7.686, 19.057], [4.85, 7.754, 21.434], [10.374, 7.808, 19.279], [3.738, 6.004, 21.151], [9.052, 0.794, 17.637], [0.967, 7.753, 22.907], [10.105, 4.256, 21.434], [8.59, 4.083, 15.471], [1.327, 9.508, 18.789], [8.66, 0.754, 22.955], [8.987, 9.507, 21.139], [6.001, 2.064, 13.511], [3.408, 0.748, 22.957], [1.018, 2.513, 20.951], [2.41, 0.796, 19.101], [2.392, 4.36, 18.686], [2.658, 2.305, 17.094], [3.868, 7.9, 17.259], [4.855, 4.256, 21.438], [4.793, 5.991, 17.307], [1.279, 2.531, 18.766], [2.283, 4.557, 15.981], [3.74, 2.506, 21.151], [1.014, 9.504, 20.948], [8.664, 4.254, 22.958], [4.85, 0.754, 21.432], [7.838, 9.487, 17.25], [9.093, 7.739, 17.596], [0.971, 4.256, 22.912], [0.262, 3.289, 13.738], [8.988, 6.006, 21.148], [3.442, 10.011, 12.21], [6.22, 3.567, 11.693], [4.743, 0.89, 15.486], [7.734, 6.135, 17.022], [6.128, 9.593, 12.992], [8.56, 2.339, 14.145], [5.234, 0.563, 11.85], [10.372, 4.19, 19.293], [8.808, 0.774, 15.557], [2.483, 2.876, 11.025], [0.69, 5.876, 14.383], [9.288, 7.882, 15.472], [8.201, 6.107, 14.847], [6.99, 7.505, 13.978], [4.853, 8.214, 15.438], [1.74, 2.627, 15.174], [3.284, 2.386, 13.74], [0.018, 9.568, 14.901], [10.416, 9.53, 17.282], [6.24, 9.564, 15.327], [9.81, 1.12, 10.927], [7.636, 4.398, 18.968]]}, "structure_after_r2SCAN": {"cell_angstrom": [10.5, 10.5, 28.0], "elements": "O O Si O O Si O Si Si O O O Si O O O O O O O O O O Si O O O O O Si Si O Si Si O O O O Si O O O O Si Si O Si Si Si O O Si Si O Si O O O Si O O O Si O Si O O Si O O O Si O O Hf O O O Hf O Hf O O O O O O Hf O O Hf O O O O O Hf O Hf O Hf O Hf O Hf Hf O Hf Hf Hf O Hf O O Hf O O Hf O Hf O Hf O O O O O O O O Hf Hf O Hf O O O O Hf O Hf O O O O In O O O Ce In O O Ce O O In O O In O Ce O Ce O O", "tags": "1011100100000111101111000110011001011110001000101000001011010010000110101212212112111221121111211222112222122221212121221122122111121112222112121111111111111111111111", "positions_angstrom": [[6.936, 7.743, 11.312], [4.267, 9.809, 8.644], [2.124, 9.216, 11.725], [8.687, 5.462, 13.004], [8.885, -0.163, 13.207], [1.011, 0.326, 6.597], [6.202, 9.382, 6.724], [9.678, 10.266, 11.797], [4.406, 6.244, 7.066], [1.91, 1.123, 5.495], [3.037, 5.492, 7.456], [6.726, 3.792, 5.036], [10.164, 8.204, 6.484], [1.22, 6.615, 9.741], [0.689, 9.856, 12.27], [1.846, 7.633, 12.118], [8.009, 2.86, 11.861], [7.624, 4.59, 7.454], [2.151, 9.135, 10.113], [0.172, 1.071, 14.875], [4.416, 2.615, 11.234], [2.674, 1.146, 9.938], [8.337, 10.475, 7.714], [10.288, 6.881, 9.026], [7.386, 8.302, 8.763], [1.953, 3.885, 9.239], [9.0, 9.292, 10.724], [5.408, 3.419, 7.318], [9.9, 5.67, 8.02], [1.833, 6.059, 14.998], [6.06, 8.073, 12.617], [10.489, 1.35, 7.302], [3.357, 1.663, 6.022], [1.701, 6.284, 11.224], [8.288, 2.269, 6.383], [0.652, 5.161, 11.793], [3.144, 5.482, 11.41], [5.362, 5.089, 12.968], [8.054, 8.083, 10.222], [9.252, 4.658, 5.532], [2.946, 2.609, 7.303], [0.332, 9.541, 5.871], [1.88, 7.348, 15.931], [2.288, 4.052, 7.632], [7.985, 3.82, 6.064], [8.599, 2.178, 9.018], [8.187, 1.81, 10.564], [4.647, 9.438, 7.103], [2.774, 10.253, 9.14], [0.233, 6.815, 5.849], [1.908, 10.267, 7.821], [6.268, 4.406, 8.307], [8.918, 1.454, 7.621], [4.84, 5.424, 5.7], [4.356, 2.334, 14.521], [10.433, 8.205, 8.098], [3.067, 5.966, 13.964], [6.525, 3.94, 9.781], [7.622, 9.087, 7.378], [9.118, 6.872, 10.128], [4.16, 0.255, 6.25], [5.475, 5.844, 8.274], [-0.282, 5.052, 13.14], [4.175, 7.852, 6.856], [10.364, 5.351, 6.488], [8.543, 8.26, 6.325], [1.026, 4.237, 6.63], [4.073, 5.996, 12.722], [4.583, 7.476, 12.328], [4.233, 2.712, 5.106], [6.87, 0.889, 10.657], [5.255, 3.833, 5.721], [4.714, 9.675, 17.355], [5.69, 0.804, 22.872], [6.039, 2.6, 18.895], [5.693, 4.304, 22.882], [0.439, 0.802, 22.873], [7.124, 0.755, 19.103], [1.734, 9.545, 22.504], [2.148, 9.706, 17.175], [5.813, 6.08, 18.724], [8.46, 2.552, 21.113], [4.591, 0.706, 19.327], [9.866, 2.566, 17.233], [4.577, 2.492, 17.616], [8.131, 7.804, 22.925], [5.738, 6.051, 20.921], [3.498, 4.161, 17.236], [7.364, 2.519, 17.359], [5.735, 9.554, 20.915], [0.655, 6.024, 18.849], [9.86, 0.805, 19.211], [1.84, 7.658, 18.668], [4.364, 3.655, 15.437], [5.739, 2.561, 20.919], [9.803, 6.008, 17.373], [8.536, 4.263, 17.49], [0.487, 6.048, 20.921], [1.737, 2.548, 22.507], [5.691, 7.805, 22.874], [6.012, 9.501, 18.893], [4.6, 4.37, 19.228], [6.986, 9.551, 22.499], [3.207, 9.547, 21.113], [9.573, 0.802, 21.399], [6.987, 2.55, 22.503], [4.573, 7.84, 19.175], [6.987, 6.051, 22.506], [1.735, 6.046, 22.508], [9.572, 7.801, 21.4], [2.88, 7.798, 22.931], [3.396, 0.813, 17.618], [2.885, 4.297, 22.933], [7.119, 7.7, 19.024], [4.321, 7.799, 21.403], [9.85, 7.865, 19.234], [3.209, 6.049, 21.12], [8.498, 0.835, 17.618], [0.438, 7.798, 22.876], [9.576, 4.302, 21.403], [8.274, 4.082, 15.382], [0.801, 9.566, 18.761], [8.131, 0.799, 22.924], [8.458, 9.552, 21.108], [5.696, 2.058, 13.572], [2.879, 0.793, 22.926], [0.489, 2.558, 20.92], [1.877, 0.86, 19.054], [1.853, 4.404, 18.609], [2.102, 2.365, 17.005], [3.377, 7.99, 17.202], [4.326, 4.301, 21.407], [4.275, 6.067, 17.268], [0.733, 2.578, 18.728], [1.868, 4.69, 15.878], [3.212, 2.551, 21.12], [0.485, 9.549, 20.917], [8.135, 4.299, 22.927], [4.321, 0.799, 21.401], [7.314, 9.483, 17.236], [8.577, 7.765, 17.572], [0.442, 4.301, 22.881], [-0.043, 3.495, 13.627], [8.459, 6.051, 21.117], [3.33, 10.106, 12.261], [6.138, 3.749, 11.729], [4.224, 0.955, 15.455], [7.26, 6.151, 16.954], [5.955, 9.666, 12.934], [8.526, 2.239, 14.162], [5.114, 0.688, 11.805], [9.842, 4.233, 19.258], [8.13, 0.668, 15.504], [2.392, 2.908, 11.036], [0.412, 6.07, 14.207], [8.937, 7.916, 15.464], [7.826, 6.11, 14.792], [6.638, 7.592, 14.042], [4.387, 8.308, 15.379], [1.42, 2.748, 15.03], [2.953, 2.459, 13.61], [-0.344, 9.576, 14.952], [9.9, 9.609, 17.243], [5.776, 9.678, 15.267], [9.671, 1.217, 11.094], [7.104, 4.443, 18.925]]}, "run_times": ["melt and quench of 2 cells with the learned potential PET-MAD, 64 runs (166 atoms): 2,064 to 6,425 s each on 4 vCPUs (AMD EPYC, Intel Xeon).", "r²SCAN relaxation, 127 runs (166 atoms): 439 to 4,465 s each on 16 vCPUs (AMD EPYC, Intel Xeon).", "HSE06 single point, 4 runs (166 atoms): 802 to 1,595 s each on 16 vCPUs (AMD EPYC, Intel Xeon).", "r²SCAN relaxation, with no result as it passed its time limit: 21,604 s on 16 vCPUs (AMD EPYC)."]}